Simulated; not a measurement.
{"formula": "Cs2ZnTiS4", "space_group": "Fddd", "property": "spin–orbit splittings at the band edges", "method": {"name": "r²SCAN with spin–orbit coupling", "program": "dft", "known_error": "In our tests on 11 semiconductors with no atom heavier than tellurium, r²SCAN's split-off energies were typically 5% under the measured ones (in Carrier and Wei, arXiv:cond-mat/0403409), while its gaps are usually too narrow, and its spin splittings have had only one test against measurement (Sakano et al., arXiv:1205.3005)."}, "notes": ["The bands, and so the gap, were made self-consistent with spin–orbit coupling, with no atom moved.", "The crystal has an inversion, which with time reversal keeps every level twofold, so no band's spins are split.", "The remaining notes are on the crystal's structure and ground state.", "The gap in r²SCAN+rVV10 is typically 20 to 30% too narrow, by our tests."], "structure": {"origin_choice": 2, "cell": {"a": 5.713, "b": 13.824, "c": 24.591}, "sites": [["Cs", "16g", 0.125, 0.125, 0.4478], ["Zn", "8a", 0.125, 0.125, 0.125], ["Ti", "8b", 0.125, 0.125, 0.625], ["S", "32h", 0.1146, 0.2822, 0.9265]], "relaxed_in": "r²SCAN+rVV10", "starting_structure": "a calculated one from the Alexandria database"}, "values": {"r²SCAN_gap_without_the_coupling_eV": 2.69, "r²SCAN_gap_with_the_coupling_eV": 2.69, "valence_top_at": "Γ", "conduction_bottom_at": "Γ", "valence_spin_splitting_meV": 0, "valence_spin_splitting_coefficient_α_eV_Å": 0, "conduction_spin_splitting_meV": 0, "conduction_spin_splitting_coefficient_α_eV_Å": 0}, "ground_state": {"method": "r²SCAN+rVV10", "program": "dft", "energy_above_hull_meV_per_atom": 0, "magnetic_order": "none"}, "notes_on_the_results": {"notes": ["Without the coupling, neither edge is a threefold level that lies clear of the other bands, so no split-off energy is given."]}, "run_times": {"this_property": ["r²SCAN single point, 2 runs (16 atoms): 14 s (20 k-points) and 20 s (80 k-points) on 4 vCPUs (Intel Xeon).", "r²SCAN single point with band energies (16 atoms, 20 k-points, bands at 63 k-points): 13 s on 16 vCPUs (AMD EPYC).", "r²SCAN single point with band energies (16 atoms, 20 k-points, bands at 5 k-points): 12 s on 4 vCPUs (Intel Xeon).", "r²SCAN+SOC single point with band energies (16 atoms, 20 k-points, with a search for the band edges over many further k-points): 22 s on 16 vCPUs (Intel Xeon).", "Together these used 12 vCPU-minutes."]}}